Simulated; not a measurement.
{"formula": "FeMoCl6", "space_group": "P-31c", "property": "magnetocrystalline anisotropy and orbital moments", "method": {"name": "r²SCAN with spin–orbit coupling, in the projected form, by second variation", "program": "dft", "known_error": "On insulators with first-row d³ or high-spin d⁵ ions in our tests, it missed the measured anisotropy by up to 0.35 meV per magnetic atom. On eight of those in the DFT code, second variation missed by up to 0.13 meV, which was half of that crystal's measured value, and gave the wrong sign for one with a tiny anisotropy. r²SCAN has no unique form for spins that can tilt. On 60 random magnets with small cells, in the DFT code but with older PAW data and coarser k-meshes, the spin–orbit part in its multicollinear form, which we trust less, differed from the projected form's by a median of 21%, and had the other sign for 6. In the projected form, second variation came within 10% of self-consistent runs for 56 of the 58 of those that had both."}, "notes": ["These values belong to the calculated collinear order, which may well not be the real one, and another order would have others.", "With 4d and 5d ions we have set three insulators against measurements, whose sizes are uncertain by a factor of two or three. For SrRu₂O₆ and NaOsO₃ r²SCAN gave the measured easy axis, but a smaller size, by up to about five times, or fifteen with canting left out. For (NH₄)₂ReF₆, with rubidium standing in for its ammonium, it gave about twice the size that a powder's susceptibility suggests, and the other sign.", "The anisotropy is for 0 K, and includes the dipolar energy. We haven't tested the orbital moments against measurements.", "The remaining notes are on the crystal's structure and ground state.", "r²SCAN+U+rVV10 can choose the wrong magnetic order, or give one to a crystal that really has none."], "caution": "The crystal's structure or ground state is in some doubt; see the notes after the results.", "structure": {"cell": {"a": 6.159, "c": 11.587}, "sites": [["Fe", "2a", 0, 0, 0.25], ["Mo", "2c", "1/3", "2/3", 0.25], ["Cl", "12i", 0.0123, 0.3251, 0.1314]], "relaxed_in": "r²SCAN+U+rVV10 (U = 2.5 eV on Fe and 2.7 eV on Mo)", "starting_structure": "a calculated one from the Open Quantum Materials Database"}, "values": {"anisotropy_constant_MJ_per_m3": 0.12, "anisotropy_energy_meV_per_magnetic_atom": 0.071, "easy_axis": "c", "direction_is_clear_of_the_known_error": false, "orbital_moments_μB": {"spins along c": {"Fe": 0.041, "Mo": -0.058}, "spins along [1 −1 0]": {"Fe": 0.051, "Mo": -0.057}}}, "ground_state": {"method": "r²SCAN+U+rVV10", "program": "dft", "energy_above_hull_meV_per_atom": 0, "magnetic_order": "antiferromagnetic", "kind_of_order_is_decided_in_this_method": false}, "notes_on_the_results": {"notes": ["In the calculated order, spins are opposed in all of the Fe–Mo pairs at 3.56 Å. The real crystal's pattern can be another.", "Spin–orbit coupling is added to the collinear state by second variation. In r²SCAN the spin moments within atomic spheres are Fe ±3.91, Mo ±1.96, Cl ±0.08 μB. This calculation leaves out the U, so its moments and gap differ from the ground state's. The magnetic atoms are taken to be those of Fe and Mo. Without spin–orbit coupling, and on a rough k-mesh, the gap is about 0.6 eV.", "The easy axis comes out as c. Spins at right angles to it, along [1 −1 0], cost 0.071 meV per magnetic atom more, so K = 0.119 MJ/m³, to within about 0.002 from the k-points and their smearing. In our tests on insulators semilocal functionals have missed by as much as this K, so which direction is easiest is in some doubt.", "In meV per magnetic atom, the energy along [1 −1 0] less that along c is made of +0.056 from spin–orbit coupling in second variation and +0.015 from the dipolar fields between the atoms (without a sample's shape). Half the change in each element's spin–orbit energy is Fe −0.059, Mo +0.102, Cl +0.017. That splits what two elements cause together equally between them, and would add up to the first part if second order were exact.", "Orbital moments are means over a site's atoms, projected on orthogonalised (Löwdin) atomic orbitals, in second variation, and positive where parallel to the atom's spin.", "The dipolar part is summed over the spin density of the run without spin–orbit coupling. It leaves out each atom's field on itself, taking an atom to be all the points that lie nearest to it.", "In its projected form, r²SCAN sees the spin density only along the direction that is being tested, so a tilt of the spins away from that direction has no exchange field.", "The finest k-mesh has 384 points, with a smearing of 0.05 eV. The directions are compared by their free energies at that smearing. The PAW data and the cutoff, of 561 eV, are the defaults of the DFT code.", "The remaining notes are on the crystal's structure and ground state.", "The magnetic order is undecided, since the lowest states are too close to rank with confidence.", "The gap depends on the order: in r²SCAN+U+rVV10 and on the same k-points, another state, with a net moment of 2.0 μB per formula unit, has a gap that is 0.12 eV narrower.", "The gap in r²SCAN+U+rVV10 may be too narrow, but a U on Mo or W can also open a gap in a crystal that is really a metal."]}, "run_times": {"this_property": ["r²SCAN single point, 2 runs (16 atoms, spin-polarised): 15 s (32 k-points) and 18 s (48 k-points) on 4 vCPUs (Intel Xeon).", "NumPy and SciPy, dipolar sum over the spin density: 11 s on 4 vCPUs (Intel Xeon).", "r²SCAN single point with force-theorem magnetic anisotropy, continued from the converged state (16 atoms, 48 k-points, 384-point k-mesh for the non-self-consistent bands, spin-polarised): 2.4 min on 4 vCPUs (Intel Xeon).", "Together these used 13 vCPU-minutes."]}}